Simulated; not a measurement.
{"site": "one of the stack's own Zn–O bonds", "place": "0.1 Å into the amorphous SiO₂ from interface 1, amorphous InGaZnO₄ under amorphous SiO₂", "stack": "amorphous SiO₂ on amorphous InGaZnO₄ (model 2)", "series": ["the reactions of one bond (at Zn58–O180, one of the stack's own Zn–O bonds) in a stack of amorphous SiO₂ on amorphous InGaZnO₄ (model 2), by the reagent", "the step X–Y + H₂O → X–OH + H–Y (X and Y are the bond's own atoms), at the bonds of one interface in a stack of amorphous SiO₂ on amorphous InGaZnO₄ (model 2), at interface 1, amorphous InGaZnO₄ under amorphous SiO₂"], "model": "The clean cell has 245 atoms and is 11.0 × 11.0 Å in the plane. It repeats 14 Å of amorphous InGaZnO₄ and 13 Å of amorphous SiO₂, with no vacuum. The periodic stack has 14 Å of amorphous InGaZnO₄ and 13 Å of amorphous SiO₂, with two abrupt interfaces and no hydrogen. Both glasses were melted and quenched together, with walls to keep their cations from mixing, on the learned potential NEP89, and then annealed on the learned potential PET-MAD, while a restraint kept the layers from polarising along the normal. This one was chosen from 8 that r²SCAN relaxed, by their energies, gaps, built-in fields and odd coordinations. r²SCAN aged it by keeping whichever of 280 local disturbances lowered it, and relaxed its atoms and its period at a fixed area. It is one model of many possible local structures.", "method": "Plane-wave PAW DFT in our DFT code, with waves that fade out about a cutoff of 510 eV and end at 561, the one k-point (¼, ¼, ¼) and 0.01 eV of Gaussian smearing. A model of springs sketched routes for this step, with its possible partners and the sides from which they meet. A learned potential followed those, and proposed 2 routes. The meta-GGA r²SCAN took a single point at each one's top, and relaxed the ends of the lowest 1, with all atoms free in a fixed lattice. It ran a climbing-image nudged elastic band of five inner images on 1 of them. The screened hybrid HSE06 then relaxed that route's ends and band again. The values in the double range-separated hybrid HISS are single points on HSE06's structures. The values in r²SCAN+rVV10 and the GGA RPBE are single points on r²SCAN's structures. The periodic images of each stage's fitted dipole are removed by this study's own model of layered dielectrics. Every functional's start, top and end were solved with a search for lower electronic states. This is one step at one site of one model, and another mechanism can be lower. The energies have no vibrations, tunnelling or temperature.", "known_errors": "Against 10 measured activation energies of H₂'s reaction with dangling bonds and of the H's loss, with zero-point terms, HSE06 was 0.35 eV off on average (16% of their size). That missed our marks, but beat predicting no change between like cases. The others' mean misses were: HISS 0.36 eV (17%), r²SCAN 0.39 eV (18%). At the Si and Ge of a channel, its barriers counted from H₂ in the gas were on average 0.33 eV too low (21%), and its energies to free an H atom 0.48 eV too high (18%). Some of the measured barriers count from H₂ dissolved in the oxide, which could move that first error by 0.1 eV (6%) either way. Those are all in Si, SiGe, SiC or SiO₂, and no other material's, passivant's or step's energy was checked. In 162 cases drawn at random, a wider search from another seed found a top over 0.1 eV lower in r²SCAN for 11, by up to 1.05 eV (65% of its barrier). In 124 cases, VASP's r²SCAN barrier on the same structures differed by 0.01 eV on average (0.9%).", "notes": ["In r²SCAN the start lies under 0.03 eV below the top, and so is hardly a minimum.", "In RPBE the top's final energy lies 0.04 eV under an end's, which stands for it."], "conventions": "The reaction energy is the end's less the start's. Each is this route's own local minimum, with the reactants or the products side by side, and their lowest form can lie well under it. Atoms keep their numbers in the clean stack, but for added ones and the site's own H, which follow those, and z runs across the layers. Each near atom is given in one periodic image, so a bond may cross the cell's edge. An IAO charge is an atom's charge in our DFT code's intrinsic atomic orbitals.", "bonds_in_HSE06": {"broken": ["In28–O180", "O246–H248"], "formed": ["O180–H248"]}, "reverse_barrier_eV": {"HSE06": 0.66, "HISS": 0.71, "r²SCAN": 0.66, "r²SCAN+rVV10": 0.67, "RPBE": 0.72}, "eV over the neutral site alone and H₂O in the gas": {"start": {"HSE06": 0.71, "HISS": 0.62, "r²SCAN": 0.42, "r²SCAN+rVV10": 0.19, "RPBE": 1.3}, "top": {"HSE06": 0.74, "HISS": 0.7, "r²SCAN": 0.45, "r²SCAN+rVV10": 0.22, "RPBE": 1.3}, "end": {"HSE06": 0.08, "HISS": -0.01, "r²SCAN": -0.21, "r²SCAN+rVV10": -0.44, "RPBE": 0.58}}, "agreement_of_the_functionals": {"spread_of_the_barrier": "0.09 eV, where HSE06's barrier is 0.04 eV", "all_give_the_reaction_energy_one_sign": true}, "paths": {"HSE06": {"distance_along_it_angstrom": [0.0, 0.82, 1.39, 1.95, 2.56, 3.1, 3.67], "uncorrected_energy_eV": [0.0, 0.01, 0.04, -0.17, -0.42, -0.58, -0.63], "lengths_angstrom": {"In28–O180": [2.13, 2.17, 2.34, 2.66, 3.11, 3.45, 3.63], "Zn58–O180": [3.56, 3.63, 3.66, 3.8, 3.99, 4.1, 4.18], "Zn58–O246": [2.16, 2.1, 2.05, 1.99, 2.0, 2.0, 2.0], "O180–H248": [1.76, 1.52, 1.26, 1.01, 0.99, 0.98, 0.97], "O246–H248": [0.97, 1.0, 1.11, 1.43, 1.54, 1.62, 1.71]}}, "r²SCAN": {"distance_along_it_angstrom": [0.0, 0.75, 1.24, 1.81, 2.47, 3.03, 3.59], "uncorrected_energy_eV": [0.0, 0.01, 0.03, -0.16, -0.42, -0.58, -0.63], "lengths_angstrom": {"In28–O180": [2.15, 2.19, 2.34, 2.66, 3.13, 3.49, 3.67], "Zn58–O180": [3.59, 3.66, 3.69, 3.81, 4.02, 4.15, 4.23], "Zn58–O246": [2.17, 2.11, 2.06, 2.0, 2.01, 2.01, 2.01], "O180–H248": [1.78, 1.55, 1.29, 1.02, 0.99, 0.98, 0.97], "O246–H248": [0.98, 1.0, 1.1, 1.42, 1.55, 1.64, 1.74]}}}, "hydrogen's_vibrations_in_r²SCAN": {"moving_atoms_with_all_others_held": ["H248"], "harmonic_modes_per_cm": {"start": [704, 1012, 3424], "top": [953, 1248, 1850], "end": [617, 900, 3493]}, "note": "The top's unstable mode needs atoms that are held here, so it isn't among these, and the top's zero-point term keeps a mode too many.", "zero_point_energy_to_add_eV": {"barrier": {"H": -0.068, "D": -0.048}, "reverse_barrier": {"H": -0.059, "D": -0.042}, "reaction_energy": {"H": -0.008, "D": -0.006}}}, "rates": {"about": "Estimates as (kT/h) exp(−barrier/kT), with any zero-point term above, and with no entropy or tunnelling. They are for atoms that already lie as at that end, so the supply of a reactant isn't in them. A barrier under 0.15 eV has none, nor has a path with no top between its ends, or an end that is held or that lies over a dip. The isotope ratio is from the harmonic partition functions of the modes above. An error of 0.1 eV is a factor of 18 at 125 °C, and of 6 at 400 °C.", "reverse at 125 °C": {"log10_per_second": {"HSE06": 5.3, "HISS": 4.7, "r²SCAN": 5.3, "r²SCAN+rVV10": 5.2, "RPBE": 4.6}, "spread_in_decades": 0.7, "rate_over_that_with_D_for_every_moving_H": 1.8}, "reverse at 400 °C": {"log10_per_second": {"HSE06": 8.6, "HISS": 8.3, "r²SCAN": 8.6, "r²SCAN+rVV10": 8.6, "RPBE": 8.2}, "spread_in_decades": 0.4, "rate_over_that_with_D_for_every_moving_H": 1.4}}, "electrons_in_HSE06": {"gap of amorphous InGaZnO₄, eV": 2.62, "start": {"iao_charges": {"O246": -0.73, "H247": 0.38, "H248": 0.42, "Zn58": 1.51, "O180": -0.95}}, "top": {"iao_charges": {"O246": -0.81, "H247": 0.4, "H248": 0.39, "Zn58": 1.52, "O180": -0.91}}, "end": {"iao_charges": {"O246": -0.9, "H247": 0.4, "H248": 0.39, "Zn58": 1.52, "O180": -0.86}}}, "ends_in_HSE06": {"start": [{"atom": "O246", "bonds_angstrom": {"H248": 0.973, "H247": 0.984, "Zn58": 2.156, "In28": 2.249}, "bond_angles_degrees": [91.2, 93.8, 110.4, 111.3, 122.6, 126.9]}, {"atom": "H247", "bonds_angstrom": {"O246": 0.984}}, {"atom": "H248", "bonds_angstrom": {"O246": 0.973}}, {"atom": "Zn58", "bonds_angstrom": {"O76": 1.86, "O183": 1.905, "O246": 2.156, "O113": 2.174}, "bond_angles_degrees": [78.0, 79.0, 81.9, 120.6, 138.5, 142.3]}, {"atom": "O180", "bonds_angstrom": {"Si151": 1.593, "In28": 2.131}, "bond_angles_degrees": [128.9]}], "end": [{"atom": "O246", "bonds_angstrom": {"H247": 0.967, "Zn58": 2.003, "In28": 2.075}, "bond_angles_degrees": [99.4, 101.4, 114.5]}, {"atom": "H247", "bonds_angstrom": {"O246": 0.967}}, {"atom": "H248", "bonds_angstrom": {"O180": 0.969}}, {"atom": "Zn58", "bonds_angstrom": {"O76": 1.889, "O183": 1.92, "O246": 2.003, "O99": 2.284}, "bond_angles_degrees": [80.3, 84.7, 94.0, 116.7, 124.9, 141.0]}, {"atom": "O180", "bonds_angstrom": {"H248": 0.969, "Si151": 1.612}, "bond_angles_degrees": [110.1]}]}, "near_atoms_in_HSE06_angstrom": {"start": {"H248": [-0.46, -0.38, -0.16], "O246": [-0.45, -0.63, -1.1], "O180": [1.08, 0.14, 0.53], "H247": [-1.16, -1.28, -1.31], "In28": [1.77, -0.98, -1.14], "Si151": [1.08, 1.72, 0.75], "O128": [-0.15, 2.43, -0.04], "Zn58": [-0.29, 0.83, -2.69], "O204": [-2.76, -1.12, 0.29], "O207": [2.44, -2.21, 0.6], "O95": [-2.04, 0.18, 2.63], "O184": [2.5, 2.21, 0.11], "O118": [1.04, 2.18, 2.27], "O76": [-2.03, 0.23, -2.93], "O113": [1.4, -0.43, -3.25], "O120": [1.19, -2.77, -2.05], "Si153": [3.12, -1.34, 1.86], "Si144": [3.72, 1.14, 0.17], "O182": [2.07, -1.21, 3.05], "O195": [3.69, 0.1, 1.41], "O233": [-2.15, -2.56, -1.81], "O99": [-1.38, 2.98, -2.34], "O183": [0.97, 2.11, -3.32], "Si157": [-3.43, -2.04, -0.9], "In36": [-0.51, -4.03, -1.66], "Zn56": [-2.14, -1.47, -3.71], "O130": [-0.41, 1.49, 4.28], "Si170": [1.05, 2.02, 3.87], "Ga17": [2.06, 0.99, -4.4]}, "top, those over 0.1 Å from the start": {"H248": [0.0, 0.0, 0.0], "O246": [-0.39, -0.31, -0.99], "O180": [1.01, 0.27, 0.7], "H247": [-1.24, -0.77, -0.94], "Si151": [1.09, 1.87, 0.87], "O128": [-0.14, 2.57, 0.08], "O118": [1.11, 2.36, 2.39], "O233": [-2.27, -2.63, -1.9], "In36": [-0.6, -3.98, -1.67]}, "end, those over 0.1 Å from the start": {"H248": [0.14, 0.0, 0.84], "O246": [0.07, -0.19, -0.85], "O180": [0.54, 0.5, 1.57], "H247": [-0.7, -0.77, -0.85], "In28": [1.84, -1.12, -1.4], "Si151": [0.9, 1.99, 1.1], "O128": [-0.27, 2.68, 0.23], "Zn58": [-0.26, 0.89, -2.51], "O204": [-2.74, -1.05, 0.21], "O207": [2.26, -2.11, 0.57], "O95": [-2.15, 0.29, 2.58], "O184": [2.21, 1.99, 0.12], "O118": [1.21, 2.76, 2.47], "O76": [-1.98, 0.17, -2.8], "O113": [1.39, -0.51, -3.42], "O120": [1.03, -2.83, -2.2], "Si144": [3.56, 1.1, 0.15], "O182": [2.17, -1.38, 3.14], "O195": [3.52, 0.1, 1.41], "O233": [-2.25, -2.63, -1.89], "O99": [-1.36, 2.87, -2.24], "In36": [-0.66, -4.06, -1.7], "O130": [-0.41, 1.52, 4.18], "Si170": [1.07, 2.13, 3.97]}}, "run_times": ["r²SCAN relaxation in our DFT code (245 atoms): 64 s on 16 vCPUs (AMD EPYC).", "r²SCAN single point with a search for lower states in our DFT code, 4 runs (245 to 248 atoms): 119 to 352 s each on 16 vCPUs (AMD EPYC, Intel Xeon).", "sketches of the reaction's routes from a model of springs, 2 runs: 3 s each on 2 vCPUs (AMD EPYC).", "searches for saddles and their ends with a learned potential, and not DFT, 2 runs (248 atoms): 117 to 119 s each on one shared H100.", "r²SCAN single point in our DFT code, 7 runs (248 atoms): 44 to 127 s each on 16 vCPUs (AMD EPYC, Intel Xeon).", "r²SCAN relaxation of a reaction's end in our DFT code, 10 runs (248 atoms): 118 to 473 s each on 16 vCPUs (AMD EPYC, Intel Xeon).", "r²SCAN elastic band in our DFT code, 2 runs (248 atoms): 858 to 960 s each on 16 vCPUs (AMD EPYC, Intel Xeon).", "HSE06 relaxation in our DFT code (245 atoms): 499 s on 16 vCPUs (AMD EPYC).", "HSE06 single point with a search for lower states in our DFT code, 4 runs (245 to 248 atoms): 34 to 41 s each on one H200.", "HSE06 relaxation of a reaction's end in our DFT code, 2 runs (248 atoms): 19 to 20 s each on one H200.", "HSE06 elastic band in our DFT code (248 atoms): 94 s on one H200.", "HISS single point with a search for lower states in our DFT code, 4 runs (245 to 248 atoms): 54 to 61 s each on one H200.", "RPBE single point with a search for lower states in our DFT code, 4 runs (245 to 248 atoms): 85 to 315 s each on 16 vCPUs (AMD EPYC, Intel Xeon).", "r²SCAN+rVV10 single point with a search for lower states in our DFT code, 4 runs (245 to 248 atoms): 113 to 364 s each on 16 vCPUs (AMD EPYC, Intel Xeon).", "r²SCAN displacements of hydrogen in our DFT code, 3 runs (248 atoms): 160 to 305 s each on 16 vCPUs (AMD EPYC, Intel Xeon).", "search of the reaction's routes with the learned potential PET-MAD (248 atoms): 815 s on 16 vCPUs (Intel Xeon)."]}